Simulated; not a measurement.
{"formula": "Sr3CaNi2", "space_group": "C2/m", "property": "relaxed structure and formation energy", "method": {"name": "r²SCAN+rVV10", "program": "dft", "known_error": "On layered crystals in our tests, it missed measured formation enthalpies by 0.08 eV per atom and volumes by 1.9% on average. Its competing phases and elements may have used any of our builds. Put on one zero, their energies agreed within 0.13 meV per atom in nine of ten, but about one magnetic run in fifty ended in another state."}, "notes": ["A learned potential took the relaxation's first steps, and DFT finished it. No distortion of lower symmetry was looked for, except any that an order of spins or orbitals brings, so the crystal may be unstable against one.", "The hull is built from a list of measured and predicted phases of these elements, in the same method. Most of those were relaxed by a learned potential and then loosely by DFT, which in a few left the potential's cell as it was.", "In our tests the cohesive energies of 22 transition metals missed by 0.4 eV per atom on average, and a compound carries its elements' errors in proportion.", "The states at the Fermi level are averaged over about 0.1 eV.", "A label such as Sr1 counts that element's sites, in the structure's order.", "Our list of phases has no other structure of this formula, so none was compared."], "caution": "Some of these results are doubtful; see the notes after them.", "structure": {"cell": {"a": 18.445, "b": 4.116, "c": 12.957, "beta": 123.25}, "sites": [["Sr", "4i", 0.0883, 0, 0.4397], ["Sr", "4i", 0.0893, 0, 0.9496], ["Sr", "4i", 0.3349, 0, 0.2431], ["Ca", "4i", 0.3338, 0, 0.7312], ["Ni", "4i", 0.2598, 0, 0.4701], ["Ni", "4i", 0.2597, 0, 0.9711]], "relaxed_in": "r²SCAN+rVV10", "before_relaxation": {"source": "a calculated one from the Alexandria database", "space_group": "C2/m", "cell": {"a": 18.409, "b": 4.149, "c": 12.869, "beta": 123.12}, "sites": [["Sr", "4i", 0.0889, 0, 0.4379], ["Sr", "4i", 0.0899, 0, 0.9496], ["Sr", "4i", 0.3357, 0, 0.2454], ["Ca", "4i", 0.3313, 0, 0.7317], ["Ni", "4i", 0.2614, 0, 0.4644], ["Ni", "4i", 0.2606, 0, 0.9659]]}}, "values": {"formation_energy_eV_per_atom": 0.006, "energy_above_hull_meV_per_atom": 62, "cohesive_energy_eV_per_atom": 2.97, "band_gap_eV": 0.0, "states_at_fermi_level_per_eV_per_atom": 0.54, "unenhanced_sommerfeld_coefficient_mJ_per_K2_per_mol_of_atoms": 1.28, "density_g_per_cm3": 3.39, "volume_Å3_per_atom": 34.28, "magnetic_order": "ferrimagnetic", "kind_of_order_is_decided_in_this_method": false, "net_moment_μB_per_formula_unit": 0.2, "dimensions_of_bonding": 2, "is_polar": false, "nearest_neighbours_Å": {"Ni–Ni": 2.28, "Ca–Ni": 2.87, "Sr–Ni": 2.97}, "neighbours": {"Sr1": "3 Ni (1 at 2.97 and 2 at 3.14 Å) and 2 Ca at 3.83 Å", "Sr2": "3 Ni (1 at 3.00 and 2 at 3.15 Å)", "Sr3": "4 Ni (1 at 3.00, 2 at 3.11 and 1 at 3.88 Å) and 2 Ca at 3.89 Å", "Ca": "3 Ni (1 at 2.87 and 2 at 3.01 Å) and 7 Sr at 3.83 to 4.11 Å [1 more Ni at 4.02 Å]", "Ni1": "2 Ni at 2.30 Å (127° apart), 3 Ca (1 at 2.87 and 2 at 3.01 Å) and 4 Sr (1 at 2.97, 2 at 3.14 and 1 at 3.88 Å)", "Ni2": "2 Ni at 2.28 Å (129° apart) and 6 Sr (2 at 3.00, 2 at 3.11 and 2 at 3.15 Å)"}, "lowest_mixture_of_other_formulas": [{"formula": "CaNi2", "space_group": "Fd-3m", "share_of_atoms": 0.5, "formation_energy_eV_per_atom": -0.113, "structure_is_from": "the Materials Project"}, {"formula": "Sr", "share_of_atoms": 0.5}], "energy_above_that_mixture_meV_per_atom": 62}, "notes_on_the_results": {"notes": ["Another order lies about as low in the rougher runs, and the net moment is small, so the kind of order isn't decided.", "The strongest bonds, judged by their lengths, form layers, and the shortest contact between those is Sr–Sr at 4.16 Å.", "The formation energy is relative to fcc Sr (ferromagnetic in r²SCAN+rVV10, unlike the real metal; the moments lower that metal by about 8 meV per Sr atom), fcc Ca and ferromagnetic fcc Ni.", "The relaxed crystal is itself among the listed phases, one from Alexandria.", "DFT often gives a metal weak moments that the real one lacks, so this one's may not be real.", "In its magnetic order, a distortion shifts atoms by up to 0.01 Å, which is averaged out in the structure that is given.", "The Sr–Sr contact of 4.16 Å isn't counted as a bond, but is at most 5% longer than the bonds in Sr metal, so the crystal's bonding may well be three-dimensional after all."]}, "run_times": {"relaxation_and_ground_state": ["The learned potential PET-OMat, first guess at the structure, which DFT may not use (12 atoms): 8 s on 4 vCPUs (AMD EPYC).", "r²SCAN+rVV10 single point (12 atoms, 24 k-points, spin-polarised): 55 s on 4 vCPUs (AMD EPYC).", "r²SCAN+rVV10 single point, 27 runs: from 9 s (12 atoms, 96 k-points, light settings) to 2.2 min (24 atoms, 120 k-points, spin-polarised) on 16 vCPUs (AMD EPYC), summing to 24 min.", "r²SCAN+rVV10 relaxation, 2 runs (spin-polarised): 77 s (12 atoms, 108 k-points, 6 steps) and 11 min (24 atoms, 120 k-points, 5 steps) on 16 vCPUs (AMD EPYC).", "r²SCAN+rVV10 single point, 2 runs (12 atoms, 96 k-points, spin-polarised, light settings): 4.8 to 4.9 min each on 16 vCPUs (AMD EPYC).", "r²SCAN+rVV10 single point with band energies (24 atoms, 120 k-points, bands at 108 k-points, spin-polarised): 8.0 min on 16 vCPUs (AMD EPYC).", "Together these used 14 vCPU-hours."]}}